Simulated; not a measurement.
{"reaction": "ScCl3(NH2Me) → ScCl3 + MeNH2", "what": "Loss of NH2Me from trichloro(methylamine)scandium as a neutral molecule, in the gas", "ligands": {"NH2Me": "methylamine"}, "about": "Each species is calculated as one uncharged molecule in vacuum, in its lowest form found, whatever its form in a real solid, liquid or vapour. Molecules are chosen to fill series, and some have never been made.", "series": ["Loss of NH2Me from MCl3(NH2Me) as a neutral molecule, in the gas", "Loss of L from ScCl3L as a neutral molecule, in the gas"], "method": {"program": "The DFT code, in Gaussian basis sets, with all electrons and scalar relativity (X2C).", "structures": "Shapes, conformers and spins were searched with the learned potential OrbMol-v2. The lowest few of each spin were then relaxed in PBE0-D3(BJ), which also gave the harmonic vibrations. That used x2c-TZVPPall on C and H, and the energies' basis on other atoms.", "energies": "Single points on those structures, each with a search for lower electronic states, in x2c-TZVPPall (quadruple zeta from K on) with added diffuse functions, and with no counterpoise correction. Open shells are unrestricted, and so is a singlet where that lowers it. Each species has the spin that is lowest in ωB97M-V, which is the main method. ωB97M(2) is a double hybrid.", "CCSD(T)": "On restricted Hartree–Fock orbitals, in x2c-TZVPPall, plus MP2's change on going to x2c-QZVPPall with added diffuse functions. Hf to Hg instead have cc-pwCVTZ-PP and cc-pwCVQZ-PP, with core potentials. The valence is correlated, with any shells just under it, and the rest is frozen. It isn't extrapolated to a complete basis.", "thermal_terms": "An ideal gas at 1 bar, of rigid rotors with PBE0-D3(BJ)'s unscaled harmonic vibrations. The entropy of modes under about 100 cm⁻¹ is damped by Grimme's formula. Only one conformer counts, so entropies and free energies of floppy molecules are rough. All the methods share these terms, and the spin–orbit shift.", "charges_and_bond_orders": "Intrinsic charges and spin populations come from the DFT code's own form of intrinsic atomic orbitals, and bond orders are Wiberg–Mayer indices in similar orbitals.", "spin_orbit_coupling": "Only degenerate radicals' first-order lowering is counted, from their PBE0 orbitals, or for a free atom from the DFT code's built-in PBE atom."}, "check_against_measurements": "This reaction counts as unchecked, as the check had too few cases like it. On 25 measured binding enthalpies of neutral ligands (mostly CO on transition metals, and amines and ethers on group 13), ωB97M-V is off by a mean of 13 kJ/mol (12%), and misses the marks that were set beforehand.", "check_of_the_search": "Of 139 random reactions that were searched again, with 2.5 times the effort and other random starts, 0 of 263 species and 2 of 32 saddles came out over 4 kJ/mol lower. The largest fall in a barrier was 41 kJ/mol (13%). The reaction enthalpies moved by a mean of 0.1 kJ/mol (0.04%). That leaves out 1 whose repeat hadn't ended.", "products_less_reactants": {"enthalpy_at_298_K_kJ_per_mol": {"ωB97M-V": 166.2, "PBE0-D3(BJ)": 165.5, "r²SCAN-D4": 165.3, "ωB97M(2)": 171.3, "CCSD(T)": 177.7}, "agreement": "The 5 values agree on its sign. They span 12 kJ/mol, or 7% of ωB97M-V's.", "its_parts_kJ_per_mol": {"ωB97M-V electronic energy": 174.8, "spin–orbit shift": 0.0, "PBE0-D3(BJ) zero-point energy": -9.2, "heating to 298 K": 0.6}, "PBE0-D3(BJ)_entropy_at_298_K_J_per_mol_K": 149, "ωB97M-V_Gibbs_energy_at_1_bar_kJ_per_mol": {"298 K": 122, "500 K": 90, "700 K": 58}, "D3(BJ)_dispersion's_part_of_PBE0's_value_kJ_per_mol": 13.7}, "the_broken_bond_in_PBE0-D3(BJ)": {"ligand": "NH2Me", "distances_Å": {"Sc–N": 2.234}, "bond_order": 0.42, "relaxed_force_constant_N_per_m": 116, "ligand's_intrinsic_charge_e": 0.21, "ligand's_Bader_charge_e": 0.11, "electronic_energy_to_part_the_unrelaxed_fragments_kJ_per_mol": 181, "their_relaxation_afterwards_kJ_per_mol": {"the rest": -5, "the ligand": -2}}, "ceilings_on_the_rate": {"method": "A rough ceiling, as no path was searched: the equilibrium constant, times the rate at which the two products would rejoin if every collision of hard spheres 5 Å across did so, and at most kT/h. A barrier to rejoining, a change of spin or the need to line up makes the real rate lower, perhaps by powers of ten. It's the forward rate alone, in the high-pressure limit, so a small molecule at a reactor's pressure can be far slower, and a surface far faster. The rates aren't checked against measurements, and an error of 10 kJ/mol changes one 8-fold at 300 °C. The methods share their entropies, whose error can be tenfold too, and isn't in the spread.", "200 °C": {"log10_of_the_rate_per_s": {"ωB97M-V": -0.5, "PBE0-D3(BJ)": -0.4, "r²SCAN-D4": -0.4, "ωB97M(2)": -1.1, "CCSD(T)": -1.8}, "spread_across_methods_in_powers_of_ten": 1.4, "in_ωB97M-V": {"set_by": "the products' parting", "ΔH_kJ_per_mol": 164, "log10_of_the_prefactor_of_exp(−ΔH/RT)_per_s": 17.6}}, "300 °C": {"log10_of_the_rate_per_s": {"ωB97M-V": 2.7, "PBE0-D3(BJ)": 2.8, "r²SCAN-D4": 2.8, "ωB97M(2)": 2.2, "CCSD(T)": 1.6}, "spread_across_methods_in_powers_of_ten": 1.1, "in_ωB97M-V": {"set_by": "the products' parting", "ΔH_kJ_per_mol": 163, "log10_of_the_prefactor_of_exp(−ΔH/RT)_per_s": 17.5}}, "400 °C": {"log10_of_the_rate_per_s": {"ωB97M-V": 4.9, "PBE0-D3(BJ)": 5.0, "r²SCAN-D4": 5.0, "ωB97M(2)": 4.5, "CCSD(T)": 4.0}, "spread_across_methods_in_powers_of_ten": 1.0, "in_ωB97M-V": {"set_by": "the products' parting", "ΔH_kJ_per_mol": 161, "log10_of_the_prefactor_of_exp(−ΔH/RT)_per_s": 17.5}}}, "species": [{"species": "ScCl3(NH2Me)", "name": "trichloro(methylamine)scandium", "formula": "CH5Cl3NSc", "spin": "singlet", "starts_relaxed": {"by the learned potential": 32, "by DFT, until clearly higher": 2}, "in_PBE0-D3(BJ)": {"bonds_to_the_centre": [{"ligand": "Cl", "count": 3, "distances_Å": {"Sc–Cl": 2.301}, "bond_order": 0.87, "relaxed_force_constant_N_per_m": 193, "ligand's_intrinsic_charge_e": -0.48}, {"ligand": "NH2Me", "count": 1, "distances_Å": {"Sc–N": 2.234}, "bond_order": 0.42, "relaxed_force_constant_N_per_m": 116, "ligand's_intrinsic_charge_e": 0.21}], "angles_degrees": {"Cl–Sc–Cl": [118, 119], "Cl–Sc–N": [96, 98]}, "centre's_charge_e": {"intrinsic": 1.24, "Bader": 2.0}, "dipole_moment_D": 5.64, "highest_filled_level_eV": -8.6, "orbital_gap_eV": 7.09, "zero_point_energy_kJ_per_mol": 187.2, "entropy_at_298_K_J_per_mol_K": 421, "strongest_harmonic_infrared_bands_[cm⁻¹,km/mol]": [[440, 122], [453, 157], [578, 63], [1028, 110], [1634, 38]], "atoms_Å": "Sc 0.000 0.000 0.000; Cl 0.656 0.755 2.072; Cl 1.439 -1.363 -1.171; Cl -2.255 -0.124 -0.447; C 0.131 1.851 -2.543; N 0.420 1.900 -1.097; H -0.919 1.603 -2.683; H 0.347 2.802 -3.032; H 0.735 1.066 -2.996; H -0.122 2.637 -0.657; H 1.394 2.143 -0.943"}}, {"species": "ScCl3", "name": "scandium trichloride", "formula": "Cl3Sc", "spin": "singlet", "starts_relaxed": {"by the learned potential": 16, "by DFT, until clearly higher": 3}, "in_PBE0-D3(BJ)": {"bonds_to_the_centre": [{"ligand": "Cl", "count": 3, "distances_Å": {"Sc–Cl": 2.269}, "bond_order": 0.94, "relaxed_force_constant_N_per_m": 221, "ligand's_intrinsic_charge_e": -0.44}], "angles_degrees": {"Cl–Sc–Cl": [120]}, "centre's_charge_e": {"intrinsic": 1.32, "Bader": 2.01}, "dipole_moment_D": 0.01, "highest_filled_level_eV": -9.26, "orbital_gap_eV": 6.06, "zero_point_energy_kJ_per_mol": 9.4, "entropy_at_298_K_J_per_mol_K": 330, "strongest_harmonic_infrared_bands_[cm⁻¹,km/mol]": [[481, 384]], "atoms_Å": "Sc 0.000 0.000 0.000; Cl -1.474 -0.930 -1.454; Cl -0.661 0.530 2.105; Cl 2.135 0.407 -0.653"}}, {"species": "MeNH2", "name": "methylamine", "formula": "CH5N", "smiles": "CN", "spin": "singlet"}], "run_times": ["search over shapes, conformers and spins, with the learned potential OrbMol-v2, 3 runs (4 to 11 atoms): 12 to 65 s each on 4 vCPUs (AMD EPYC, Intel Xeon).", "PBE0-D3(BJ) relaxations and vibrations, in the DFT code, 3 runs (4 to 11 atoms): 18 to 220 s each on 4 vCPUs (AMD EPYC).", "single points in four functionals, with PBE0's charges and bond orders, in the DFT code, 3 runs (4 to 11 atoms): 11 to 129 s each on 4 vCPUs (AMD EPYC).", "CCSD(T) in a triple-zeta basis, and MP2 in a quadruple-zeta one, in the DFT code (11 atoms): 94 s on 16 vCPUs (AMD EPYC).", "CCSD(T) in a triple-zeta basis, and MP2 in a quadruple-zeta one, in the DFT code (4 atoms): 23 s on 8 vCPUs (AMD EPYC).", "CCSD(T) in a triple-zeta basis, and MP2 in a quadruple-zeta one, in the DFT code (7 atoms): 5 s on 4 vCPUs (AMD EPYC).", "PBE0-D3(BJ) single points of the two unrelaxed fragments, in the DFT code (4 atoms): 8 s on 4 vCPUs (AMD EPYC)."]}